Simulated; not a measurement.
{"formula": "CrPd6Cu2", "space_group": "C2/m", "property": "electric field gradients and quadrupole couplings", "method": {"name": "r²SCAN", "program": "our DFT code", "known_error": "In our tests on 74 crystals, none a known magnet or with a U, 83 quadrupole couplings lay typically 10% from the measured ones, but small ones can be far off, and in four salts with nearly degenerate d orbitals Fe's Mössbauer splittings were mostly 1.6 to 3 times too large."}, "notes": ["The gradients are for atoms at rest. Vzz is the tensor's principal value of largest size. A coupling is the size of eQVzz/h, for the isotope's tabulated quadrupole moment Q (Stone, IAEA, INDC(NDS)-0833, 2021). A site's number counts its element's sites in the structure's order.", "The gradients are those of the magnetic state, whose order, uneven filling of the orbitals or slight distortion can give a site a gradient or an asymmetry that the structure's symmetry forbids. Where it makes a site's atoms differ, the largest is given. An NQR line leaves out the hyperfine field of that order, which would split it.", "The remaining notes are on the crystal's structure and ground state.", "r²SCAN puts the magnetic metals Cr, Fe and Co too low in energy beside many of their compounds, so one that has been made can seem unstable, most of all where that element is among its competing phases.", "A non-collinear magnetic order, of which none was calculated, may be lower.", "r²SCAN can give a metal moments that are too large, or that the real one lacks, and can choose the wrong order."], "caution": "Some of these results are doubtful; see the notes after them.", "values": {"sites": {"Cr": {"Vzz_1e21_V_per_m2": -2.02, "asymmetry": 0.84, "isotope": "53Cr", "quadrupole_coupling_size_MHz": 7.34, "highest_NQR_line_MHz": 4.08}, "Pd1": {"Vzz_1e21_V_per_m2": 6.87, "asymmetry": 0.1, "isotope": "105Pd", "quadrupole_coupling_size_MHz": 110, "highest_NQR_line_MHz": 32.8}, "Pd2": {"Vzz_1e21_V_per_m2": -1.39, "asymmetry": 0.55, "isotope": "105Pd", "quadrupole_coupling_size_MHz": 22.1, "highest_NQR_line_MHz": 6.3}, "Pd3": {"Vzz_1e21_V_per_m2": 2.63, "asymmetry": 0.49, "isotope": "105Pd", "quadrupole_coupling_size_MHz": 41.9, "highest_NQR_line_MHz": 12.1}, "Cu": {"Vzz_1e21_V_per_m2": -0.94, "asymmetry": 0.29, "Vzz_axis": "at 41° to its shortest bond (to Pd)", "isotope": "63Cu", "quadrupole_coupling_size_MHz": 4.99, "highest_NQR_line_MHz": 2.53}}}, "structure": {"cell": {"a": 8.454, "b": 3.901, "c": 8.043, "beta": 106.46}, "sites": [["Cr", "2a", 0, 0, 0], ["Pd", "4i", 0.0014, 0, 0.3222], ["Pd", "4i", 0.333, 0, 0.444], ["Pd", "4i", 0.3357, 0, 0.1061], ["Cu", "4i", 0.328, 0, 0.774]], "relaxed_in": "r²SCAN", "starting_structure": "a calculated one from the Alexandria database"}, "ground_state": {"method": "r²SCAN", "program": "our DFT code", "energy_above_hull_meV_per_atom": 24, "magnetic_order": "antiferromagnetic"}, "notes_on_the_results": {"notes": ["By Löwdin's projections, Cu's d orbitals hold 9.77 electrons, and dxy + dx²−y² − (dxz + dyz)/2 − dz² is 0.00, with z along the axis of Vzz. These counts move charge from anions to cations, so they compare only between sites with like neighbours, and to about 0.03 electron. A positive imbalance makes Vzz more positive, but uneven p orbitals, which aren't counted, often outweigh it.", "The gradient at Pd1, Pd2 and Pd3 is what is left of large parts that cancel. In our repeats of gradients over 0.3 × 10²¹ V/m² that passed our other checks, our DFT code's and VASP's sizes differed by over a quarter at 3 of 36 sites of Pd and 12 of 55 of Pt.", "At Cr, Pd1, Pd2 and Pd3, a coarser mesh of k-points may change the gradient by up to a quarter, or by 0.04 × 10²¹ V/m² where it is small.", "Where the asymmetry is near 1, Vzz's sign and axis say little."]}, "run_times": {"this_property": ["Our DFT code, r²SCAN single point with electric field gradients, 2 runs (18 atoms, spin-polarised): 92 s (378 k-points) and 7.2 min (784 k-points) on 16 vCPUs (AMD EPYC).", "Our DFT code, r²SCAN single point (18 atoms, 392 k-points, spin-polarised): 2.3 min on 16 vCPUs (AMD EPYC).", "Together these used 2.9 vCPU-hours."]}}